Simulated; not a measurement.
{"formula": "Ta4N5", "space_group": "I4/m", "property": "core-level shift in X-ray photoemission", "of": {"line": "Ta 4f", "reference": "tantalum, in space group 229"}, "method": {"name": "r²SCAN without spin–orbit coupling, with a core electron lifted to the Fermi level on one atom in a supercell of 36 atoms, and the valence electrons relaxed (ΔSCF). Our own script subtracts the reference crystal's result", "program": "VASP 6.6.1", "known_error": "In our tests on 43 lines of metals it missed the measured shifts by 0.3 eV on average, and Pd's and Pt's in intermetallics were about 0.6 too high."}, "notes": ["A positive shift is a higher binding energy than the reference's. The initial-state part is from the level's depth in the ground state, and the screening part is positive where the hole is screened less well than in the reference. Satellites, vibrations and surfaces are left out.", "The level's depth is from the crystal's own cell, and the screening part from two runs of the supercell with the same settings, with the hole and without. There the hole's atom is a species of its own, and the others may have softer PAW files.", "The reference was calculated at its measured structure."], "structure": {"cell": {"a": 6.862, "c": 4.267}, "sites": [["Ta", "8h", 0.1055, 0.2832, 0], ["N", "2a", 0, 0, 0], ["N", "8h", 0.1915, 0.5916, 0]], "relaxed_in": "r²SCAN", "starting_structure": "a calculated one from the Materials Project"}, "values": {"binding_energy_from_the_fermi_level_eV": 24.01, "binding_energy_shift_eV": 2.41, "initial_state_part_eV": 2.29, "screening_part_eV": 0.12, "counted_from": "the Fermi level", "reference_counted_from": "the Fermi level"}, "ground_state": {"method": "r²SCAN", "program": "our DFT code", "energy_above_hull_meV_per_atom": 52, "magnetic_order": "none"}, "run_times": {"this_property": ["VASP, r²SCAN ground state with its core levels, 2 runs: 19 s (1 atom, 23×23×23 k-mesh) and 77 s (9 atoms, 864 k-points) on 16 vCPUs (AMD EPYC).", "VASP, r²SCAN ΔSCF core-level binding energy from a ground state and a core-hole run, 2 runs (4×4×4 k-mesh): 5.0 min (27 atoms) and 7.8 min (36 atoms) on 16 vCPUs.", "Together these used 3.8 vCPU-hours.", "Its runs, timed or not, include those on its reference."]}}